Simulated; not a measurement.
{"material": "amorphous La₀.₆Hf₀.₄O₁.₇ on Si₃Ge", "family": "amorphous insulators on silicon, germanium and other cubic channels", "design": {"channel": "Si3Ge", "host": "La", "guest": "Hf", "share": 0.4, "nitrogen": 0}, "what": "one periodic stack of amorphous La₀.₆Hf₀.₄O₁.₇ and Si₃Ge(001), with two interfaces", "formula": "Hf16La24Ge24O84Si64", "method": "A stack is periodic, with two abrupt interfaces on Si₃Ge(001), and has no native oxide, interlayer, hydrogen or fixed charge. The insulator has just enough extra anions to take the electrons of the faces' cut bonds. The channel is an unstrained, ordered cell of eight atoms, and not a random alloy. The insulator was melted and quenched between the faces by the learned potential PET-MAD, with every mass set to 25 u, under restraints that keep the channel whole, its back bonds free of anions, the anions apart and the film unpolarised. Then r²SCAN relaxed it for up to about eight steps at one k-point, with the channel's inner planes held, and lined up the two sides by the potentials at their atoms. The insulator's edges are medians over 6 cells of the glass alone, which PET-MAD quenched and r²SCAN relaxed. They are from PBE0 with 1/ε∞ of exact exchange, in one snapshot of PET-MAD's zero-point and 300 K vibrations. The channel's edges are HSE06's at r²SCAN's lattice, with the valence edge raised as spin–orbit coupling raises r²SCAN's. The code is our DFT code, but for the channel's lattice and spin–orbit shift and the glass's ε∞, which are VASP's.", "check_against_measurements": {"summary": "This method failed its check, against internal photoemission from one group on 12 channels and photoemission from seven groups on silicon. Between channels, a change in the insulator's conduction edge over the channel's valence edge was 0.68 eV off (root mean square), where 0.5 was allowed and predicting no change gives 0.70. A change of insulator was 0.69 eV off for electrons, against 0.64, and 0.87 for holes, against 0.92. Without silica, both were about twice as far off as predicting no change. Against internal photoemission, the conduction edges of insulators other than silica lay 0.5 eV too low on silicon, on average, and 0.5 eV too high on germanium. Barriers for holes were 0.7 eV too high on average, and Al₂O₃'s and HfO₂'s on silicon 0.9 to 2.3 eV too high. Nine of the alloy channels weren't compared, SiGe among them. The channel's gap, which the barrier for electrons subtracts, is unchecked, as are the density, the permittivity and the bonds.", "properties": {}}, "caveats": ["The potential feels no long-range field, and it sets where the ions near the interface end up, and so the interface's dipole. Melting eight pairs again in r²SCAN moved their mean barriers by up to 0.7 eV, and the standard errors leave that out.", "A stack has a gap if r²SCAN gives it over 0.3 eV at its one k-point. The others are averaged in, and the mean is unsound if they are the majority.", "By our own rule, a cell is partly crystallised if its cations' strongest Bragg peak is over half a perfect crystal's. Glassy ones have 0.15 to 0.4 of it, and some lie between.", "The hybrid's gaps of these glasses can miss those of real films by about 2 eV either way. Silica's is 9.9 eV against a measured 8.9 (Afanas'ev and Stesmans, 2000)."], "against_photoemission": "This very pair wasn't compared. In the check's AlLaO₃ on Si, the insulator's conduction edge over the channel's valence edge is within 0.1 eV of one group's measured value, and the barrier for holes is 0.36 eV above what follows from that group's gap of the insulator. In the check's LaLuO₃ on Si, the insulator's conduction edge over the channel's valence edge is 0.12 eV below one group's measured value, and the barrier for holes is 0.21 eV above what follows from that group's gap of the insulator. In the check's LaScO₃ on Si, the insulator's conduction edge over the channel's valence edge is 0.18 eV below one group's measured value, and the barrier for holes is within 0.1 eV of what follows from that group's gap of the insulator. This design may miss by another amount.", "this_stack": {"electron_barrier_ev": 1.91, "hole_barrier_ev": 2.844, "r2scan_gap_at_one_k_point_ev": 1.15}, "mean_of_all_stacks": {"electron_barrier_ev": 2.049, "hole_barrier_ev": 2.704, "percent_with_a_gap": 90.0}, "partly_crystallised": false, "strongest_bragg_peak_of_the_cations": 0.296, "mean_atom_of_the_channel_faces": {"bonds_to_insulator_anions": 2.062, "bonds_to_insulator_cations": 0.0, "bonds_along_the_face": 0.0, "share_with_under_four_bonds": 0.0}, "largest_force_left_ev_angstrom": 0.112, "quench_ps": 14.1, "structure_from_learned_potential": {"lattice_angstrom": [[10.99, 0.0, 0.0], [0.0, 10.99, 0.0], [0.0, 0.0, 31.64]], "sites_fractional": [["Si", 0.0325, 0.0349, 0.4315], ["Si", 0.2351, 0.2422, 0.438], ["Si", 0.977, 0.4701, 0.4455], ["Si", 0.2801, 0.771, 0.44], ["Si", 0.4844, 0.9773, 0.431], ["Si", 0.7669, 0.2652, 0.4383], ["Si", 0.5291, 0.5323, 0.4278], ["Si", 0.7371, 0.727, 0.4359], ["Ge", 0.1194, 0.3782, 0.3956], ["Si", 0.3773, 0.1305, 0.3931], ["Ge", 0.1302, 0.8719, 0.3949], ["Si", 0.381, 0.6389, 0.3907], ["Ge", 0.6288, 0.3715, 0.3917], ["Si", 0.8829, 0.1367, 0.3919], ["Ge", 0.6295, 0.8677, 0.3911], ["Si", 0.8854, 0.6212, 0.3966], ["Si", 0.0028, 0.2554, 0.347], ["Ge", 0.2522, 0.002, 0.3483], ["Si", 0.0015, 0.7486, 0.3503], ["Ge", 0.2513, 0.5042, 0.35], ["Si", 0.5003, 0.2503, 0.3482], ["Ge", 0.7549, 0.0046, 0.3491], ["Si", 0.5019, 0.7535, 0.3454], ["Ge", 0.7575, 0.5024, 0.3486], ["Si", 0.1236, 0.1264, 0.3039], ["Si", 0.3764, 0.3736, 0.3039], ["Si", 0.1236, 0.6264, 0.3039], ["Si", 0.3764, 0.8736, 0.3039], ["Si", 0.6236, 0.1264, 0.3039], ["Si", 0.8764, 0.3736, 0.3039], ["Si", 0.6236, 0.6264, 0.3039], ["Si", 0.8764, 0.8736, 0.3039], ["Si", 0.9986, 0.0014, 0.2615], ["Si", 0.2514, 0.2486, 0.2615], ["Si", 0.9986, 0.5014, 0.2615], ["Si", 0.2514, 0.7486, 0.2615], ["Si", 0.4986, 0.0014, 0.2615], ["Si", 0.7514, 0.2486, 0.2615], ["Si", 0.4986, 0.5014, 0.2615], ["Si", 0.7514, 0.7486, 0.2615], ["Ge", 0.1236, 0.3736, 0.2181], ["Si", 0.3764, 0.1264, 0.2181], ["Ge", 0.1236, 0.8736, 0.2181], ["Si", 0.3764, 0.6264, 0.2181], ["Ge", 0.6236, 0.3736, 0.2181], ["Si", 0.8764, 0.1264, 0.2181], ["Ge", 0.6236, 0.8736, 0.2181], ["Si", 0.8764, 0.6264, 0.2181], ["Si", 0.9986, 0.2486, 0.1737], ["Ge", 0.2514, 0.0014, 0.1737], ["Si", 0.9986, 0.7486, 0.1737], ["Ge", 0.2514, 0.5014, 0.1737], ["Si", 0.4986, 0.2486, 0.1737], ["Ge", 0.7514, 0.0014, 0.1737], ["Si", 0.4986, 0.7486, 0.1737], ["Ge", 0.7514, 0.5014, 0.1737], ["Si", 0.1236, 0.1264, 0.1303], ["Si", 0.3764, 0.3736, 0.1303], ["Si", 0.1236, 0.6264, 0.1303], ["Si", 0.3764, 0.8736, 0.1303], ["Si", 0.6236, 0.1264, 0.1303], ["Si", 0.8764, 0.3736, 0.1303], ["Si", 0.6236, 0.6264, 0.1303], ["Si", 0.8764, 0.8736, 0.1303], ["Si", 0.0, 0.0049, 0.0867], ["Si", 0.2498, 0.2506, 0.0877], ["Si", 0.0143, 0.49, 0.0884], ["Si", 0.2546, 0.7432, 0.086], ["Si", 0.5029, 0.9973, 0.0879], ["Si", 0.7459, 0.2506, 0.0874], ["Si", 0.4956, 0.5076, 0.0849], ["Si", 0.7565, 0.7388, 0.0904], ["Ge", 0.1045, 0.3421, 0.0407], ["Si", 0.3853, 0.133, 0.0462], ["Ge", 0.1254, 0.8717, 0.045], ["Si", 0.3713, 0.6241, 0.0358], ["Ge", 0.6232, 0.3785, 0.0425], ["Si", 0.8708, 0.1295, 0.0439], ["Ge", 0.6109, 0.842, 0.049], ["Si", 0.8978, 0.6273, 0.0497], ["Si", 0.899, 0.2336, 0.9805], ["Ge", 0.2745, 0.9874, 0.0055], ["Si", 0.9884, 0.7637, 0.0011], ["Ge", 0.2473, 0.4668, 0.9969], ["Si", 0.4793, 0.2719, 0.999], ["Ge", 0.7606, 0.9583, 0.0137], ["Si", 0.4822, 0.7662, 0.9909], ["Ge", 0.786, 0.4943, 0.0067], ["O", 0.1412, 0.1264, 0.451], ["La", 0.7824, 0.3811, 0.5414], ["O", 0.0043, 0.1527, 0.8647], ["O", 0.2574, 0.5883, 0.8566], ["O", 0.4695, 0.0034, 0.7554], ["O", 0.5422, 0.2173, 0.9565], ["Hf", 0.1996, 0.7369, 0.5472], ["O", 0.433, 0.5653, 0.7924], ["O", 0.301, 0.7465, 0.9181], ["O", 0.8886, 0.3847, 0.9794], ["Hf", 0.2553, 0.5388, 0.7937], ["La", 0.2925, 0.9506, 0.72], ["O", 0.038, 0.715, 0.9567], ["O", 0.8367, 0.5046, 0.7072], ["O", 0.2554, 0.5578, 0.7272], ["Hf", 0.3358, 0.9215, 0.911], ["Hf", 0.4683, 0.5687, 0.5979], ["O", 0.7081, 0.2055, 0.5722], ["Hf", 0.7271, 0.8056, 0.7804], ["O", 0.4903, 0.0067, 0.5603], ["La", 0.9817, 0.0913, 0.7282], ["O", 0.8305, 0.545, 0.5934], ["O", 0.1373, 0.9729, 0.786], ["O", 0.5417, 0.0321, 0.4738], ["O", 0.9702, 0.4804, 0.7838], ["O", 0.8575, 0.3786, 0.4544], ["O", 0.4559, 0.4781, 0.4674], ["O", 0.381, 0.7764, 0.6825], ["O", 0.8829, 0.8294, 0.7105], ["O", 0.4046, 0.5092, 0.6518], ["La", 0.1333, 0.3703, 0.549], ["O", 0.1332, 0.803, 0.7011], ["O", 0.2755, 0.2915, 0.4856], ["O", 0.6092, 0.7927, 0.8262], ["O", 0.8464, 0.3715, 0.8656], ["O", 0.7012, 0.2411, 0.7676], ["O", 0.2105, 0.3013, 0.8736], ["La", 0.7532, 0.6878, 0.6686], ["O", 0.1871, 0.5028, 0.9455], ["Hf", 0.6232, 0.0978, 0.5277], ["Hf", 0.121, 0.0118, 0.5893], ["O", 0.2426, 0.7158, 0.4861], ["O", 0.7426, 0.9836, 0.7842], ["O", 0.1158, 0.5889, 0.5784], ["Hf", 0.1443, 0.6496, 0.906], ["O", 0.0772, 0.809, 0.8757], ["La", 0.6897, 0.4075, 0.9111], ["O", 0.1235, 0.8196, 0.6106], ["O", 0.205, 0.1589, 0.5692], ["O", 0.4899, 0.0149, 0.9023], ["La", 0.9404, 0.4026, 0.6488], ["La", 0.817, 0.1519, 0.8312], ["O", 0.5446, 0.7325, 0.9458], ["Hf", 0.0029, 0.8478, 0.662], ["La", 0.3958, 0.2599, 0.8958], ["La", 0.5336, 0.3527, 0.7967], ["O", 0.8638, 0.8185, 0.6161], ["O", 0.6347, 0.6227, 0.4476], ["Hf", 0.4394, 0.3906, 0.5199], ["O", 0.9616, 0.9864, 0.4725], ["Hf", 0.8591, 0.541, 0.8341], ["O", 0.8686, 0.7079, 0.7999], ["O", 0.6373, 0.2007, 0.8706], ["Hf", 0.6598, 0.0865, 0.9221], ["La", 0.4673, 0.6509, 0.8653], ["O", 0.4794, 0.3126, 0.7259], ["Hf", 0.1871, 0.8509, 0.828], ["La", 0.5235, 0.0013, 0.8239], ["La", 0.8107, 0.0609, 0.6111], ["La", 0.5799, 0.1224, 0.7105], ["La", 0.2146, 0.6315, 0.6532], ["O", 0.3298, 0.4571, 0.5623], ["O", 0.1385, 0.422, 0.6574], ["O", 0.2537, 0.3634, 0.7811], ["O", 0.4847, 0.2233, 0.5261], ["O", 0.5808, 0.6838, 0.6276], ["O", 0.2262, 0.0188, 0.9527], ["O", 0.7292, 0.4663, 0.7935], ["O", 0.0208, 0.1922, 0.956], ["O", 0.373, 0.3619, 0.9789], ["O", 0.7862, 0.2001, 0.9483], ["Hf", 0.8388, 0.3667, 0.7529], ["O", 0.6594, 0.9928, 0.6541], ["O", 0.0024, 0.7624, 0.5359], ["O", 0.163, 0.7059, 0.7894], ["O", 0.0027, 0.5589, 0.8775], ["O", 0.9543, 0.2304, 0.7789], ["O", 0.3503, 0.7039, 0.5839], ["O", 0.9709, 0.0155, 0.5603], ["O", 0.9877, 0.6482, 0.6547], ["O", 0.2169, 0.0078, 0.872], ["O", 0.7412, 0.5723, 0.9606], ["O", 0.2226, 0.9179, 0.5462], ["La", 0.0382, 0.354, 0.9035], ["O", 0.6743, 0.9573, 0.9661], ["La", 0.0267, 0.0082, 0.9126], ["O", 0.3946, 0.8869, 0.9819], ["La", 0.3334, 0.0718, 0.5145], ["O", 0.8741, 0.2515, 0.6966], ["O", 0.722, 0.2158, 0.4843], ["O", 0.9494, 0.3196, 0.5789], ["O", 0.6447, 0.7322, 0.7301], ["O", 0.4044, 0.0499, 0.6699], ["La", 0.467, 0.6197, 0.7159], ["Hf", 0.8865, 0.8936, 0.5167], ["Hf", 0.9532, 0.6714, 0.5897], ["O", 0.8785, 0.86, 0.9862], ["O", 0.4078, 0.1871, 0.827], ["O", 0.0296, 0.4813, 0.4929], ["O", 0.5719, 0.4698, 0.5554], ["O", 0.506, 0.4342, 0.8752], ["O", 0.3669, 0.85, 0.8445], ["La", 0.7496, 0.7607, 0.9234], ["O", 0.3731, 0.8878, 0.4507], ["O", 0.7424, 0.9665, 0.5456], ["La", 0.1802, 0.1825, 0.8135], ["O", 0.1764, 0.1506, 0.7258], ["La", 0.4856, 0.9014, 0.6251], ["La", 0.0048, 0.6566, 0.7433], ["La", 0.2778, 0.3292, 0.7049], ["O", 0.7876, 0.7853, 0.4791], ["O", 0.0243, 0.0272, 0.648], ["O", 0.7248, 0.6021, 0.8756], ["O", 0.7858, 0.9879, 0.8898]]}, "structure_after_r2scan": {"lattice_angstrom": [[10.99, 0.0, 0.0], [0.0, 10.99, 0.0], [0.0, 0.0, 31.64]], "sites_fractional": [["Si", 0.0261, 0.0333, 0.4301], ["Si", 0.2282, 0.2396, 0.4365], ["Si", 0.9718, 0.4688, 0.4443], ["Si", 0.2752, 0.7718, 0.4376], ["Si", 0.4796, 0.9768, 0.4293], ["Si", 0.7627, 0.2644, 0.4361], ["Si", 0.5238, 0.5322, 0.4266], ["Si", 0.7308, 0.7264, 0.435], ["Ge", 0.1159, 0.3784, 0.3951], ["Si", 0.3743, 0.1314, 0.3926], ["Ge", 0.1244, 0.8713, 0.394], ["Si", 0.378, 0.6393, 0.3896], ["Ge", 0.6232, 0.371, 0.3911], ["Si", 0.8795, 0.1365, 0.3906], ["Ge", 0.6262, 0.8681, 0.3906], ["Si", 0.8823, 0.6223, 0.397], ["Si", 0.0016, 0.2546, 0.3463], ["Ge", 0.2506, 0.0011, 0.3479], ["Si", 0.9986, 0.7467, 0.3495], ["Ge", 0.25, 0.5031, 0.3493], ["Si", 0.4981, 0.249, 0.3473], ["Ge", 0.7532, 0.0032, 0.3482], ["Si", 0.5009, 0.7527, 0.3446], ["Ge", 0.7563, 0.5017, 0.3485], ["Si", 0.1236, 0.1264, 0.3039], ["Si", 0.3764, 0.3736, 0.3039], ["Si", 0.1236, 0.6264, 0.3039], ["Si", 0.3764, 0.8736, 0.3039], ["Si", 0.6236, 0.1264, 0.3039], ["Si", 0.8764, 0.3736, 0.3039], ["Si", 0.6236, 0.6264, 0.3039], ["Si", 0.8764, 0.8736, 0.3039], ["Si", 0.9986, 0.0014, 0.2615], ["Si", 0.2514, 0.2486, 0.2615], ["Si", 0.9986, 0.5014, 0.2615], ["Si", 0.2514, 0.7486, 0.2615], ["Si", 0.4986, 0.0014, 0.2615], ["Si", 0.7514, 0.2486, 0.2615], ["Si", 0.4986, 0.5014, 0.2615], ["Si", 0.7514, 0.7486, 0.2615], ["Ge", 0.1236, 0.3736, 0.2181], ["Si", 0.3764, 0.1264, 0.2181], ["Ge", 0.1236, 0.8736, 0.2181], ["Si", 0.3764, 0.6264, 0.2181], ["Ge", 0.6236, 0.3736, 0.2181], ["Si", 0.8764, 0.1264, 0.2181], ["Ge", 0.6236, 0.8736, 0.2181], ["Si", 0.8764, 0.6264, 0.2181], ["Si", 0.9986, 0.2486, 0.1737], ["Ge", 0.2514, 0.0014, 0.1737], ["Si", 0.9986, 0.7486, 0.1737], ["Ge", 0.2514, 0.5014, 0.1737], ["Si", 0.4986, 0.2486, 0.1737], ["Ge", 0.7514, 0.0014, 0.1737], ["Si", 0.4986, 0.7486, 0.1737], ["Ge", 0.7514, 0.5014, 0.1737], ["Si", 0.1236, 0.1264, 0.1303], ["Si", 0.3764, 0.3736, 0.1303], ["Si", 0.1236, 0.6264, 0.1303], ["Si", 0.3764, 0.8736, 0.1303], ["Si", 0.6236, 0.1264, 0.1303], ["Si", 0.8764, 0.3736, 0.1303], ["Si", 0.6236, 0.6264, 0.1303], ["Si", 0.8764, 0.8736, 0.1303], ["Si", 0.9995, 0.0049, 0.0866], ["Si", 0.2489, 0.2517, 0.0876], ["Si", 0.0127, 0.4907, 0.088], ["Si", 0.253, 0.7443, 0.0859], ["Si", 0.5017, 0.9972, 0.0877], ["Si", 0.7446, 0.2508, 0.0873], ["Si", 0.495, 0.5068, 0.0846], ["Si", 0.7541, 0.7403, 0.0899], ["Ge", 0.0996, 0.3395, 0.0407], ["Si", 0.3818, 0.1317, 0.0458], ["Ge", 0.1227, 0.8716, 0.0444], ["Si", 0.3666, 0.6223, 0.0355], ["Ge", 0.62, 0.3763, 0.0415], ["Si", 0.8686, 0.1292, 0.0438], ["Ge", 0.6069, 0.8415, 0.048], ["Si", 0.8939, 0.6265, 0.049], ["Si", 0.8876, 0.2314, 0.9799], ["Ge", 0.27, 0.9877, 0.0047], ["Si", 0.9839, 0.7644, 0.0007], ["Ge", 0.2398, 0.466, 0.997], ["Si", 0.4722, 0.2714, 0.9983], ["Ge", 0.7555, 0.9592, 0.0132], ["Si", 0.4753, 0.7654, 0.9909], ["Ge", 0.782, 0.4935, 0.006], ["O", 0.1363, 0.1229, 0.4496], ["La", 0.7738, 0.3818, 0.5391], ["O", 0.9945, 0.152, 0.8634], ["O", 0.246, 0.5862, 0.8545], ["O", 0.4597, 0.0075, 0.753], ["O", 0.5305, 0.2156, 0.9552], ["Hf", 0.1903, 0.7356, 0.5447], ["O", 0.4214, 0.5662, 0.7895], ["O", 0.2924, 0.745, 0.9157], ["O", 0.8832, 0.3829, 0.9786], ["Hf", 0.244, 0.5394, 0.7918], ["La", 0.2831, 0.9512, 0.7174], ["O", 0.0317, 0.7177, 0.9556], ["O", 0.823, 0.5026, 0.705], ["O", 0.2383, 0.556, 0.7249], ["Hf", 0.3271, 0.9202, 0.9102], ["Hf", 0.4597, 0.5667, 0.5947], ["O", 0.6955, 0.2102, 0.57], ["Hf", 0.7167, 0.8055, 0.7778], ["O", 0.4825, 0.0066, 0.5582], ["La", 0.9684, 0.0888, 0.7265], ["O", 0.8226, 0.5414, 0.5909], ["O", 0.1265, 0.9728, 0.7847], ["O", 0.5374, 0.0287, 0.4723], ["O", 0.9582, 0.4803, 0.7817], ["O", 0.8499, 0.3798, 0.4515], ["O", 0.4464, 0.4799, 0.4655], ["O", 0.3719, 0.775, 0.6803], ["O", 0.8733, 0.8296, 0.7081], ["O", 0.3959, 0.5086, 0.6488], ["La", 0.1246, 0.3665, 0.5493], ["O", 0.1229, 0.8033, 0.6983], ["O", 0.2672, 0.2902, 0.4841], ["O", 0.5974, 0.7921, 0.8227], ["O", 0.8357, 0.371, 0.8644], ["O", 0.6862, 0.2404, 0.7653], ["O", 0.1991, 0.3014, 0.8728], ["La", 0.7436, 0.6844, 0.6665], ["O", 0.1774, 0.5021, 0.9454], ["Hf", 0.6156, 0.0988, 0.5258], ["Hf", 0.1157, 0.0102, 0.5881], ["O", 0.2352, 0.7169, 0.4835], ["O", 0.7355, 0.9831, 0.7823], ["O", 0.1064, 0.5871, 0.5763], ["Hf", 0.135, 0.6478, 0.9047], ["O", 0.0658, 0.8065, 0.8739], ["La", 0.6791, 0.4067, 0.9103], ["O", 0.1119, 0.8161, 0.6079], ["O", 0.1963, 0.1577, 0.5671], ["O", 0.4822, 0.0107, 0.901], ["La", 0.9301, 0.4019, 0.6469], ["La", 0.8065, 0.152, 0.8306], ["O", 0.537, 0.7307, 0.9456], ["Hf", 0.992, 0.8462, 0.6593], ["La", 0.3844, 0.2603, 0.895], ["La", 0.5196, 0.3517, 0.7947], ["O", 0.8538, 0.8152, 0.6137], ["O", 0.6302, 0.6203, 0.4468], ["Hf", 0.4276, 0.3883, 0.517], ["O", 0.9523, 0.9865, 0.4708], ["Hf", 0.8488, 0.5405, 0.8329], ["O", 0.8559, 0.7068, 0.7983], ["O", 0.6267, 0.1994, 0.8696], ["Hf", 0.6498, 0.0851, 0.9212], ["La", 0.4583, 0.6505, 0.8627], ["O", 0.4686, 0.3187, 0.7225], ["Hf", 0.1766, 0.852, 0.8269], ["La", 0.5133, 0.0006, 0.8223], ["La", 0.8067, 0.0721, 0.6085], ["La", 0.5714, 0.1265, 0.7079], ["La", 0.2056, 0.6298, 0.6503], ["O", 0.3199, 0.4549, 0.56], ["O", 0.1298, 0.4165, 0.6527], ["O", 0.2453, 0.3635, 0.7799], ["O", 0.4767, 0.2222, 0.5228], ["O", 0.5724, 0.6816, 0.6246], ["O", 0.2197, 0.0189, 0.952], ["O", 0.7182, 0.4641, 0.7925], ["O", 0.007, 0.1871, 0.9545], ["O", 0.3654, 0.3615, 0.9787], ["O", 0.7718, 0.2022, 0.9486], ["Hf", 0.8254, 0.3666, 0.7511], ["O", 0.6544, 0.0024, 0.6512], ["O", 0.9931, 0.7612, 0.5335], ["O", 0.1545, 0.708, 0.7875], ["O", 0.9928, 0.5578, 0.8761], ["O", 0.9413, 0.2307, 0.7765], ["O", 0.3406, 0.7006, 0.5814], ["O", 0.9669, 0.0135, 0.5585], ["O", 0.9778, 0.6454, 0.6526], ["O", 0.2061, 0.0055, 0.8712], ["O", 0.7358, 0.5701, 0.9596], ["O", 0.216, 0.9161, 0.5448], ["La", 0.0266, 0.3525, 0.9036], ["O", 0.6699, 0.9568, 0.9652], ["La", 0.0171, 0.0055, 0.9114], ["O", 0.3876, 0.8852, 0.9808], ["La", 0.3267, 0.0692, 0.5125], ["O", 0.8586, 0.2481, 0.6938], ["O", 0.7176, 0.2141, 0.482], ["O", 0.9365, 0.3106, 0.5786], ["O", 0.6345, 0.7288, 0.7278], ["O", 0.3951, 0.047, 0.6667], ["La", 0.4567, 0.6166, 0.7134], ["Hf", 0.8784, 0.8948, 0.5155], ["Hf", 0.9443, 0.6693, 0.5871], ["O", 0.8752, 0.862, 0.9859], ["O", 0.396, 0.1859, 0.8261], ["O", 0.019, 0.4748, 0.4927], ["O", 0.5621, 0.4669, 0.5522], ["O", 0.495, 0.4342, 0.8736], ["O", 0.3569, 0.8506, 0.8422], ["La", 0.7418, 0.7583, 0.9241], ["O", 0.367, 0.8889, 0.4487], ["O", 0.7365, 0.9707, 0.5446], ["La", 0.1694, 0.1821, 0.8126], ["O", 0.1641, 0.1486, 0.7229], ["La", 0.4822, 0.9018, 0.6227], ["La", 0.9957, 0.6589, 0.742], ["La", 0.2649, 0.3293, 0.7034], ["O", 0.778, 0.7856, 0.4786], ["O", 0.0168, 0.0256, 0.6464], ["O", 0.715, 0.6033, 0.8744], ["O", 0.7776, 0.9901, 0.8885]]}, "definitions": "The barrier for holes is the channel's valence edge less the insulator's, and that for electrons is the insulator's conduction edge less the channel's. By our own rule, the glass's valence edge passes over one filled level for every 20 anions, which in oxides usually puts it 0.2 to 0.7 eV under the highest, and with nitrogen can put it further. Its conduction edge passes over up to as many empty levels that are spread over fewer than ten atoms.", "run_times": ["r²SCAN and HSE06 on the channel's crystal in our DFT code (8 atoms): 120 s on 16 vCPUs (Intel Xeon).", "melt, quench and vibrations of the glass with PET-MAD, 6 runs (100 atoms): 1,805 to 3,463 s each on 4 vCPUs (AMD EPYC).", "r²SCAN relaxation of the glass in our DFT code, 6 runs (100 atoms): 272 to 474 s each on 16 vCPUs (AMD EPYC, Intel Xeon).", "levels of the glass in our DFT code, once with HSE06 and twice with dielectric-dependent PBE0, 6 runs (100 atoms): 453 to 999 s each on 16 vCPUs (AMD EPYC, Intel Xeon).", "melt and quench of the insulator on the channel with PET-MAD, 10 runs (212 atoms): 571 to 1,368 s each on 16 vCPUs (AMD EPYC, Intel Xeon).", "r²SCAN relaxation of the stack in our DFT code, 10 runs (212 atoms): 209 to 742 s each on 16 vCPUs (AMD EPYC, Intel Xeon)."]}